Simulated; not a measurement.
{"formula": "Ni15Zn4Ge", "space_group": "P4/mmm", "property": "electric field gradients and quadrupole couplings", "method": {"name": "r²SCAN", "program": "our DFT code", "known_error": "In our tests on 74 crystals, none a known magnet or with a U, 83 quadrupole couplings lay typically 10% from the measured ones, but small ones can be far off, and in four salts with nearly degenerate d orbitals Fe's Mössbauer splittings were mostly 1.6 to 3 times too large."}, "notes": ["The gradients are for atoms at rest. Vzz is the tensor's principal value of largest size. A coupling is the size of eQVzz/h, for the isotope's tabulated quadrupole moment Q (Stone, IAEA, INDC(NDS)-0833, 2021). A site's number counts its element's sites in the structure's order.", "The gradients are those of the magnetic state, whose order, uneven filling of the orbitals or slight distortion can give a site a gradient or an asymmetry that the structure's symmetry forbids. Where it makes a site's atoms differ, the largest is given. An NQR line leaves out the hyperfine field of that order, which would split it.", "The remaining notes are on the crystal's structure and ground state.", "r²SCAN can give a metal moments that are too large, or that the real one lacks, and can choose the wrong order."], "caution": "Some of these results are doubtful; see the notes after them.", "values": {"sites": {"Ni1": {"Vzz_1e21_V_per_m2": -3.34, "asymmetry": 0.0, "isotope": "61Ni", "quadrupole_coupling_size_MHz": 13.1, "highest_NQR_line_MHz": 6.55}, "Ni2": {"Vzz_1e21_V_per_m2": -0.67, "asymmetry": 0.0, "isotope": "61Ni", "quadrupole_coupling_size_MHz": 2.62, "highest_NQR_line_MHz": 1.31}, "Ni3": {"Vzz_1e21_V_per_m2": 0.08, "asymmetry": 0.0, "isotope": "61Ni", "quadrupole_coupling_size_MHz": 0.311, "highest_NQR_line_MHz": 0.155}, "Ni4": {"Vzz_1e21_V_per_m2": -0.62, "asymmetry": 0.0, "isotope": "61Ni", "quadrupole_coupling_size_MHz": 2.44, "highest_NQR_line_MHz": 1.22}, "Ni5": {"Vzz_1e21_V_per_m2": -1.9, "asymmetry": 0.14, "isotope": "61Ni", "quadrupole_coupling_size_MHz": 7.45, "highest_NQR_line_MHz": 3.74}, "Ni6": {"Vzz_1e21_V_per_m2": -0.39, "asymmetry": 0.46, "isotope": "61Ni", "quadrupole_coupling_size_MHz": 1.51, "highest_NQR_line_MHz": 0.783}, "Zn1": {"Vzz_1e21_V_per_m2": 0.23, "asymmetry": 0.0, "Vzz_axis": "along c", "isotope": "67Zn", "quadrupole_coupling_size_MHz": 0.693, "highest_NQR_line_MHz": 0.208}, "Zn2": {"Vzz_1e21_V_per_m2": 0.02}, "Ge": {"Vzz_1e21_V_per_m2": -0.15, "asymmetry": 0.0, "isotope": "73Ge", "quadrupole_coupling_size_MHz": 0.69, "highest_NQR_line_MHz": 0.115}}}, "structure": {"cell": {"a": 3.537, "c": 17.626}, "sites": [["Ni", "1a", 0, 0, 0], ["Ni", "2e", 0, 0.5, 0.5], ["Ni", "2g", 0, 0, 0.1995], ["Ni", "2g", 0, 0, 0.4], ["Ni", "4i", 0, 0.5, 0.0994], ["Ni", "4i", 0, 0.5, 0.3001], ["Zn", "2h", 0.5, 0.5, 0.2005], ["Zn", "2h", 0.5, 0.5, 0.4], ["Ge", "1c", 0.5, 0.5, 0]], "relaxed_in": "r²SCAN", "starting_structure": "a calculated one from the Alexandria database"}, "ground_state": {"method": "r²SCAN", "program": "our DFT code", "energy_above_hull_meV_per_atom": 19, "magnetic_order": "ferromagnetic"}, "notes_on_the_results": {"notes": ["At Zn2, a coarser mesh of k-points changes the gradient by 76%.", "The gradient at Ni1, Ni2, Ni3, Ni4, Ni5 and Ni6 is less sure than the known error says. In our repeats of gradients over 0.3 × 10²¹ V/m² that passed our other checks, our DFT code's and VASP's sizes differed by over a quarter at 17 of 48 sites of Ni and 12 of 44 of Ir, against 4% of all others.", "At Ni1, Ni2, Ni3, Ni4, Ni5, Ni6 and Ge, a coarser mesh of k-points may change the gradient by up to a quarter, or by 0.04 × 10²¹ V/m² where it is small.", "At Zn2 the asymmetry comes out as 0.00, with Vzz along c, and 67Zn's coupling and highest NQR line as 0.061 and 0.018 MHz. Only Vzz is given as a value, and it shows only that the gradient is near zero, since in a metal so small a one may be mostly the k-mesh's noise."]}, "run_times": {"this_property": ["Our DFT code, r²SCAN single point with electric field gradients, 2 runs (20 atoms, spin-polarised): 76 s (900 k-points) and 91 s (392 k-points) on 16 vCPUs."]}}